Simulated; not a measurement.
{"formula": "PuOs4P12", "space_group": "Im-3", "property": "electric field gradients and quadrupole couplings", "method": {"name": "r²SCAN", "program": "dft", "known_error": "These runs use the DFT code's usual PAW data, as the ground state did."}, "notes": ["The gradients are for atoms at rest. Vzz is the tensor's principal value of largest size. A coupling is the size of eQVzz/h, for the isotope's tabulated quadrupole moment Q (Stone, IAEA, INDC(NDS)-0833, 2021).", "Spin–orbit coupling is left out, which can move the gradients at and beside Pu and Os. In our tests it moved some heavy elements' by next to nothing, and Bi's in Bi₂Se₃ by over half.", "We haven't compared a gradient at Os with measurement, so the known error doesn't cover it.", "The remaining notes are on the crystal's structure and ground state.", "A partly filled 5f shell has several states in r²SCAN, and a calculation can end in one that is up to 0.1 eV per atom above the lowest, with another gap and another ranking of the magnetic orders. In our tests, r²SCAN's volumes for metals with moments on plutonium ran from 6% too small to 10% too large.", "The ground state's moments on plutonium are the spins alone, without the orbital moments that spin–orbit coupling brings. The real moments on plutonium, and their order, may be quite different, and in many such metals they vanish.", "DFT can miss strong correlation in the 5f bands of plutonium, so the real states at the Fermi level may be quite different.", "r²SCAN can give a metal moments that are too large, or that the real one lacks, and can choose the wrong order."], "caution": "Some of these results are doubtful; see the notes after them.", "structure": {"cell": {"a": 8.082}, "sites": [["Pu", "2a", 0, 0, 0], ["Os", "8c", 0.25, 0.25, 0.25], ["P", "24g", 0, 0.1428, 0.3554]], "relaxed_in": "r²SCAN", "starting_structure": "a calculated one from the Alexandria database"}, "values": {"sites": {"Pu": {"Vzz_1e21_V_per_m2": null}, "Os": {"Vzz_1e21_V_per_m2": 17.5, "asymmetry": 0.08, "Vzz_axis": "along ⟨111⟩", "isotope": "189Os", "quadrupole_coupling_size_MHz": 364, "highest_NQR_line_MHz": 182}, "P": {"Vzz_1e21_V_per_m2": -6.3, "asymmetry": 0.49}}}, "ground_state": {"method": "r²SCAN", "program": "dft", "energy_above_hull_meV_per_atom": 0, "magnetic_order": "ferromagnetic", "kind_of_order_is_decided_in_this_method": false}, "notes_on_the_results": {"notes": ["In 10²¹ V/m², Vzz comes out as −4.9 (asymmetry 0.64) at Pu. That isn't given as a value, since the f shell may be partly filled, and this calculation can't be relied on for which of its orbitals are filled.", "Among the atoms of Os, Vzz lies along 4 different directions.", "By Löwdin's projections in the DFT code, Os's d orbitals hold 7.18 electrons, and dxy + dx²−y² − (dxz + dyz)/2 − dz² is +0.04, with z along the axis of Vzz. These counts move charge from anions to cations, so they compare only between sites with like neighbours, and to about 0.03 electron. A positive imbalance makes Vzz more positive, but uneven p orbitals, which aren't counted, often outweigh it.", "At P, a coarser mesh of k-points may change the gradient by up to a quarter, or by 0.04 × 10²¹ V/m² where it is small.", "The gradients are those of the magnetic state, whose order, uneven filling of the orbitals or slight distortion can give a site a gradient or an asymmetry that the structure's symmetry forbids. Where it makes a site's atoms differ, the largest is given. Vzz runs from −6.30 to −5.85 at P. An NQR line leaves out the hyperfine field of that order, which would split it."]}, "run_times": {"this_property": ["r²SCAN single point with electric field gradients (34 atoms, 240 k-points, spin-polarised): 99 s on 16 vCPUs (Intel Xeon).", "r²SCAN single point with electric field gradients on a coarser k-mesh as a check (34 atoms, 100 k-points, spin-polarised): 1.9 min on 16 vCPUs (Intel Xeon).", "r²SCAN single point (34 atoms, 180 k-points, spin-polarised): 5.2 min on 16 vCPUs (Intel Xeon).", "Together these used 2.4 vCPU-hours."]}}